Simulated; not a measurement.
{"fragment": "N2", "formula": "N2", "covered_by": "CO*, 8 in the cell, or 7.8 a nm²", "face": "Ir(111)", "about": "Part of a network of reactions for the thermal atomic layer deposition of Ir on itself. The slab was cut from the crystal at rev-vdW-DF2's lattice (a = 3.859 Å), and is 11.1 Å thick, with its lowest 67% of atoms held. In rev-vdW-DF2's tests of this slab with Cl, CO and an adatom, a finer k-mesh than the energies' moved an energy of adsorption by up to 0.02 eV (1.0%), a wider cell (where the site was the same) by 0.05 eV (2.3%), and more held layers by 0.06 eV (2.9%), where the percentages are of those energies' mean size.", "method": "Plane-wave PAW DFT in our DFT code. rev-vdW-DF2 made the structures and vibrations, from starts that learned potentials proposed, and r²SCAN+rVV10, optB88-vdW and RPBE are single points on those structures. optB88-vdW is close kin to rev-vdW-DF2, so their agreement shows little. RPBE has no dispersion, so it binds large fragments too weakly, to the slab and to each other. A star marks what is adsorbed. Energies are electronic, with no zero-point energy unless they say so. PET-MAD ran with D3 dispersion. The slab is Ir96, with its lowest 64 atoms held, in a cell of 1.03 nm² by 30 Å, with a dipole correction. Its k-mesh is 2×2 shifted for structures and 3×3 shifted for energies, which are extrapolated from a Gaussian smearing of 0.2 eV. Each energy had a search for lower electronic states. rev-vdW-DF2's also tested for a magnet, and the other methods have spin only where it found one. In a bond or a structure the slab's atoms are marked (s) and the layer's (l), and z is from the slab's highest atom under the layer alone. Atoms count as bonded within 1.22 times the sum of their covalent radii plus 0.1 Å, and hollows of different stacking aren't told apart. Wavenumbers are with the slab held still, so by the reduced mass the stretch of a bond to one of its atoms is too low, by up to about half where that atom is much the lighter. The layer is held still too, so the stretch of a heavy atom's bond to one of its light atoms can be several times too low. The layer's copies are spectators, and whatever the equation names is added to them. Every structure has that same count, which stay whole on the slab but are arranged anew, and its energy is taken against the layer alone, as its own search arranged it, which needn't be the lowest way. What is added can squeeze the spectators into the rest of a small cell, which can cost more than on a wide face at this coverage. Only a metal atom that is added, bare or in a complex, may bond to spectators, and not if one of its ligands is their like. Any other bond to one counts as another species, and so as another step. Whether such a layer would form, or last at a process's temperature, isn't tested here.", "the_layer_alone_in_rev-vdW-DF2": {"copies_by_their_bonds": {"C to 1 Ir": 8}}, "known_errors": ["Against 9 binding energies of H, O and small molecules on Ru, Rh and Ir, derived from measurements, the mean absolute error was 0.33 eV (29% of the mean size) in rev-vdW-DF2, 0.49 (43%) in r²SCAN+rVV10, 0.33 (29%) in optB88-vdW and 0.29 (25%) in RPBE. In rev-vdW-DF2, all of them were too strong. RPBE's error is mostly that of NH₃ and two alkanes, which it binds too weakly or not at all. In rev-vdW-DF2, 7 differences between them of over 0.2 eV (0.61 on average) were 25% off, and 100% had the right sign. So rev-vdW-DF2 missed our pass mark (0.2 eV and 25%, with differences under 50% off and 85% right in sign). Trends between faces are barely tested. No measured case had a halogen, a precursor or a large ligand, or was on Mo or a compound.", "That check is of clean faces. Among spectators only two values were checked, water's binding among O on Ru and CO's barrier to burning among O on Rh (with 0.44 of a layer, against the measured 0.5), and the mean absolute error was 0.18 eV (20% of the mean size) in rev-vdW-DF2, 0.33 (37%) in r²SCAN+rVV10, 0.18 (21%) in optB88-vdW and 0.27 (30%) in RPBE. These are too few for a pass.", "A lower arrangement may exist. A fragment that is no step's reactant has seldom had such a start.", "Of 161 random states and tops on covered faces, a search twice as long from another seed found one lower by over 0.1 eV for 29 (18%), by 1.12 eV at most, and only a higher one for 25. It found one for 1 of the 2 that had none.", "In 14 random cases with no spin in the narrower cells, VASP's r²SCAN+rVV10 gave the saddles' heights over their two ends within 0.008 eV of this program's on average (1.0% of their mean size), and 0.04 eV at worst."], "search": "The learned potential PET-MAD relaxed 72 starts, and then 32 changes to the lowest. Another learned potential relaxed the lowest again. DFT relaxed 5 of the proposed structures.", "reaction": "N2(g) → N2*", "its_energy_eV": {"covered": {"rev-vdW-DF2": -0.2, "r²SCAN+rVV10": -0.37, "optB88-vdW": -0.19, "RPBE": 0.57, "range": "0.94 eV, 283% of their mean size (0.18 eV without RPBE)", "signs": "differ, but only by RPBE's"}, "clean": {"rev-vdW-DF2": -0.62, "r²SCAN+rVV10": -0.77, "optB88-vdW": -0.6, "RPBE": -0.18}}, "rise_from_the_clean_face_eV": {"rev-vdW-DF2": 0.42, "r²SCAN+rVV10": 0.41, "optB88-vdW": 0.41, "RPBE": 0.74, "range": "0.33 eV, 67% of their mean size (0.01 eV without RPBE)", "signs": "agree"}, "in_rev-vdW-DF2": {"bonded": "N to 1 Ir", "bonded_on_the_clean_face": "N to 1 Ir", "bonds_to_the_slab_Å": {"N1–Ir(s)": [1.95]}, "own_bonds_Å": {"N1–N2": 1.12}, "bader_charge_e": -0.16, "bader_charges_e": {"N1": -0.26, "N2": 0.1}, "work_function_eV": {"the_layer_alone": 6.23, "with_it": 6.21}, "wavenumbers_cm-1": "93 142 342 378 395 2146", "to_the_nearest_spectators_Å": ["N1–C(l) 2.93", "N1–C(l) 3.02", "N1–C(l) 3.05"], "structure_Å": "N1 0.00 0.00 1.85; N2 0.07 0.11 2.97; Ir(s) -0.12 -0.15 -0.08; C(l) 1.43 -2.56 1.80; C(l) -1.55 2.59 1.79; C(l) -1.62 -2.58 1.79"}, "run_times": ["a search for a fragment's layers with the learned potential PET-MAD (136 atoms): 3,047 s on 16 vCPUs (AMD EPYC).", "anneals by molecular dynamics, and relaxations with a learned potential, and not DFT (112 atoms): 83 s on one shared H100.", "relaxations with a learned potential, and not DFT, 2 runs (112 to 114 atoms): 2 s each on one shared H100.", "rev-vdW-DF2 relaxation of a slab in our DFT code, 10 runs (112 to 114 atoms): 79 to 287 s each on 16 vCPUs (AMD EPYC, Intel Xeon).", "rev-vdW-DF2 single point on a slab in our DFT code, with a search for lower electronic states, 5 runs (112 to 114 atoms): 76 to 1,524 s each on 16 vCPUs (AMD EPYC, Intel Xeon).", "a search for a fragment's poses with the learned potential PET-MAD (98 atoms): 188 s on 16 vCPUs (AMD EPYC).", "a search for a fragment's poses among spectators with the learned potential PET-MAD (114 atoms): 378 s on 16 vCPUs (AMD EPYC).", "r²SCAN+rVV10 single point on a slab in our DFT code, with a search for lower electronic states, 2 runs (112 to 114 atoms): 270 to 306 s each on 16 vCPUs (AMD EPYC).", "optB88-vdW single point on a slab in our DFT code, with a search for lower electronic states, 2 runs (112 to 114 atoms): 81 to 125 s each on 16 vCPUs (AMD EPYC, Intel Xeon).", "RPBE single point on a slab in our DFT code, with a search for lower electronic states, 2 runs (112 to 114 atoms): 60 to 91 s each on 16 vCPUs (AMD EPYC, Intel Xeon).", "rev-vdW-DF2 force constants of an adsorbate by finite differences in our DFT code (114 atoms): 489 s on 16 vCPUs (Intel Xeon)."]}